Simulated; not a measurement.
{"title": "A matched pair for the selective deposition of Ru: Ru(tmm)(CO)₃, with BuPO₃H₂ as the inhibitor, on oxidised W and on SiO₂", "precursor": "Ru(tmm)(CO)₃ [tricarbonyl(trimethylenemethane)ruthenium]", "inhibitor": "BuPO₃H₂ [butylphosphonic acid]", "co-reactant": "H₂ [hydrogen]", "series": ["Selective deposition: Ru(tmm)(CO)₃ [tricarbonyl(trimethylenemethane)ruthenium], after BuPO₃H₂ [butylphosphonic acid], on two surfaces. The first is each member in turn, and the second is amorphous SiO₂ with 4.1 OH per nm²", "Selective deposition: Ru(tmm)(CO)₃ [tricarbonyl(trimethylenemethane)ruthenium], after each inhibitor, on two surfaces. The first is amorphous WO₃ with 4.1 OH per nm² (a model of tungsten's native oxide), and the second is amorphous SiO₂ with 4.1 OH per nm²"], "method": "Plane-wave PAW DFT, on periodic slabs. Learned potentials quenched any glass and proposed the poses and paths, and r²SCAN+rVV10 refined the lowest, so it gives the structures, bond lengths and charges. The other functionals' energies are single points on those structures, with hybrids only where the slab has a gap. A lower pose or path may exist, and only a few sorts of first reaction were searched. On a layer those were up to three sorts at what is left of the surface, and one attack on the inhibitor.", "known_errors": "Such calculations failed our test of whether they predict a measured selectivity. A kinetic rule, which we fixed beforehand, turned their energies into a call of growth on one surface, on the other, or with no selectivity. It was right for 22 of 50 published cases (44%), where always saying “no selectivity” is right for 25. Of the 25 selective cases it got 6 and had 3 backwards, and it called 9 of the other 25 selective. Where all the functionals agreed it was right for 19 of 38. On 24 further cases it got 11, as does that same guess. This tests the slabs, the energies and that rule together, and says nothing of any one energy's accuracy. The simpler comparisons of rates that are given here weren't tested themselves, and neither they nor the methods' agreement should be read as a forecast of whether or where a film grows. Each surface is one small, ideal patch, which is taken to stay as it is. A rate is that of the most reactive site that was found, however scarce, so a face with few such sites can seem as reactive as one with many. Steps, grain boundaries, dirt, later reactions, the precursor's decomposition in the gas and the growth of nuclei are left out, so a ratio of first steps' rates isn't a film's selectivity. This method's transition states missed our check against measurements: r²SCAN+rVV10 put 18 of 19, mostly of small molecules on silicon and metals, lower against the gas than experiments do, and was off by 0.38 eV on average (76% of their mean size, or 3.7 decades in a rate at 250 °C), and rev-vdW-DF2 by 0.30 eV (59%). A second check judged r²SCAN+rVV10's mean errors by pass marks that we fixed beforehand. Its measurements are mostly of small molecules, and its desorptions mostly of weakly bound ones, near 200 K. The 55 free-energy barriers to desorption from metals were 22% off, mostly too high, which passes, but is no better than guessing one value for all (rev-vdW-DF2 was 30% off, mostly too low, and misses). Without Au and Ag r²SCAN+rVV10's error is 32%, which would miss. The 31 on bare oxides and graphite were 18% off, which passes (rev-vdW-DF2 was 29% off, and misses). The 20 prefactors of desorption were 1.5 decades off, mostly too high, which only just passes, but is no better than guessing one value for all. The 16 free-energy barriers to a first reaction on metals were 26% off, mostly too low, which misses (rev-vdW-DF2 was 26% off, mostly too low, and misses). The 14 free-energy barriers to a layer's decomposition on metals were 51% off, mostly too high, which misses, and is no better than guessing one value for all (rev-vdW-DF2 was 50% off, and misses). The worst was four times too high, in a perfect layer that left its fragments no free site, and 3 more layers gave no value. The 10 chances that a precursor reacts at a collision were 4.2 decades off, too high in 8, which misses, and is no better than guessing one value for all (rev-vdW-DF2 was 4.0 decades off, too high in 8, and misses). About half of those references are our estimates from the dose that saturates a face, whereas the calculation is for its best site. The 12 chances that H₂ or CH₄ reacts at a collision with a metal were 1.6 decades off, too high in 12, which passes (rev-vdW-DF2 was 1.0 decades off, too high in 10, and passes). The 43 full layers' densities were 27% off, which misses. On metals the outcome was right for 42 of 43 molecules that react on heating, and 18 of 27 that leave whole, which misses. Another 5 of its slowest cases hadn't ended. No rate was checked for a precursor of Mo, Ru or Hf, on a native oxide, or for any precursor on a layer. The SiO₂ slab isn't in its lowest form. The values here count from the slab as it was prepared, unless they say otherwise.", "definitions": "Energies are electronic ones, in eV, with no zero-point term. A binding energy, a top and a reaction energy count from the surface and the molecule apart, and are negative where they lie lower. A reaction's top is its highest saddle, or what stands in for one, and its products may lie higher still. Its barrier is that top above the whole molecule's bound state, as it's given. No barrier was searched between that state and the gas or a path's start, so the desorption barrier is taken as the binding's size. A reaction's values are those of the site where its path was followed, and its product may lie lower at another. A table of the fastest reaction's rates takes each method's own fastest at each temperature. But on a layer each reaction's way in from the gas was followed too, and gives the top where it's the harder step. A layer's loss counts from the intact layer, with any co-reactant apart. It's that of one of the better-held molecules, so a weaker one may go sooner, and the last ones later. A method that has no value for it is given r²SCAN+rVV10's in the fates. Those and the uptakes are a freshly dosed layer's, before any co-reactant. A star marks what is bound to the surface, and ·H a molecule or ligand that has taken up a hydrogen.", "rates": {"about": "Rates are by transition-state theory, from each named method's energies on r²SCAN+rVV10's structures, with a value for each temperature. The spread is the range of the methods' logarithms. rev-vdW-DF2 and optB88-vdW are close kin, so their agreement shows little. Gases are ideal, with their translation, rigid rotation, symmetry number and spin. Calculated vibrations are r²SCAN+rVV10's harmonic ones, of the whole molecule and of the surface's light atoms that it engages. A small imaginary one counts as real, and any under 50 cm⁻¹ is raised to that. Estimated vibrations come from a rule of ours, which turns a gas's rigid motions into soft vibrations and is fitted to calculated ones, so their prefactors are only typical ones. On 919 calculated states, most of them outside that fit, it misses the free energy's thermal part by 12% on average (about 13-fold in a rate at 280 °C), and by far more with bulky ligands, so it's shifted to match a like calculated state where there is one. For a bulky precursor that is bonded or reacting on an insulator's layer, that shift instead comes from fits of ours to how tightly its structure is held, made on about 4,000 calculated states. With each face left out in turn, they miss those states' thermal part by 5% on average (about threefold in a rate at 250 °C). They're less sure in the most crowded states, and at a top that is no saddle. Every site is taken to cover 0.2 nm², to match the calculated one, to ignore its neighbours and to trap each molecule that strikes it while it's empty. Desorption follows from that by detailed balance. “At once” marks a constant over kT/h, about 10¹³ s⁻¹, where this theory fails and no spread is given. A reaction's rate is how fast an unreacted site is converted for good, if that were its only reaction. A product can fall back until its by-product leaves, or until a further step uses it up, which is assumed to take a second. Only the time that a site spends unreacted is counted, so a rate can exceed that step's. A reaction with no barrier, whose product lies below the bound molecule, is taken straight from the gas, with no wait as that molecule, so its rate is an upper limit. A layer's group that leaves as a molecule counts as lost only once it's in the gas. The rate includes the wait for a molecule, so it can't exceed the collisions, and methods that all reach that limit may still differ on the barrier. Tunnelling, other conformers and a weakly bound molecule's free gliding are left out, so the spread isn't the whole error. These are single steps on an ideal face, and not rates of growth.", "celsius": [150, 250, 350], "pressures_Pa": {"precursor": 10, "inhibitor": 100, "co-reactant": 100}}, "surfaces": {"oxidised W": {"is": "amorphous WO₃ with 4.1 OH per nm² (a model of tungsten's native oxide)", "note": "This is one patch of 1.5 nm² of one glass, whose sites differ from each other and from other patches'. All of its W is W(VI), where a real native oxide has lower oxides and the metal beneath it, which can take or give electrons.", "slab's_band_edges_from_the_vacuum_eV": {"r²SCAN+rVV10": {"highest_filled": -8.19, "lowest_empty": -5.36}, "HSE06-D3(BJ)": {"highest_filled": -8.97, "lowest_empty": -5.14}}}, "SiO₂": {"is": "amorphous SiO₂ with 4.1 OH per nm²", "note": "This is one patch of 1.5 nm² of one glass, whose sites differ from each other and from other patches'. It has strained small rings, and hollows about 5 Å deep.", "its_form_here": "These are the values of another form of the surface, 0.02 eV below the prepared one in r²SCAN+rVV10, to which it relaxed once a molecule was taken off.", "slab's_band_edges_from_the_vacuum_eV": {"r²SCAN+rVV10": {"highest_filled": -7.92, "lowest_empty": -1.73}, "HSE06-D3(BJ)": {"highest_filled": -8.86, "lowest_empty": -1.55}}}}, "precursor_on_the_clean_surfaces": {"oxidised W": {"cell": "1.46 nm², 105 atoms before the gas, 1×1 k-points and 540 eV", "doubts": ["Some of these results are doubtful; see the notes after them."], "whole_molecule": {"held_by": "1 hydrogen bond between its O and the face's H", "shortest_distances_Å": {"its O to the face's H": 2.15}, "bader_charge_of_the_bound_molecule_e": 0.05, "binding_energy_eV": {"r²SCAN+rVV10": -0.72, "rev-vdW-DF2": -0.59, "optB88-vdW": -0.84, "HSE06-D3(BJ)": -0.64, "ωB97M-V": -0.74, "spread": "0.25 eV (35%)"}, "vibrations": "calculated", "desorption": {"log10_prefactor_per_second_at_250_C": 17.1, "log10_rate_constant_per_second": {"r²SCAN+rVV10": [9.9, 11.3, 12.2], "rev-vdW-DF2": [11.5, 12.6, "at once"], "optB88-vdW": [8.4, 11.2], "HSE06-D3(BJ)": [10.9, 12.1, 12.9], "ωB97M-V": [9.7, 11.1, 12.1]}}}, "fastest_reaction_by_r²SCAN+rVV10_at_250_C": {"equation": "O–H* + Ru(tmm)(CO)₃ → O–Ru(CO)₃(tmm·H)*", "doubts": ["Some of these results are doubtful; see the notes after them."], "sort": "addition of the face's O–H to its tmm ligand and its Ru", "lengths_at_its_top_Å": {"O–H, parting": 1.41, "H–C, forming": 1.31, "Ru–O, forming": 3.24}, "bader_charge_of_the_gas's_atoms_at_its_end_e": 0.78, "reaction_energy_eV": {"r²SCAN+rVV10": -1.37, "rev-vdW-DF2": -1.12, "optB88-vdW": -1.42, "HSE06-D3(BJ)": -1.3, "ωB97M-V": -1.49, "spread": "0.37 eV (27%)"}, "vibrations": "calculated", "log10_prefactor_per_second_at_250_C": 12.6, "notes_on_the_results": {"doubts": ["Its reaction energy is that of a lower form of the product, to which no way was calculated."]}}, "other_reactions": [{"equation": "Ru(tmm)(CO)₃ → Ru(tmm)(CO)₂* + CO", "r²SCAN+rVV10": {"reaction_energy_with_the_by_product_in_the_gas_eV": 0.75}}, {"equation": "Ru(tmm)(CO)₃ → C₇H₅O₃Ru* + H*, by C–H scission", "r²SCAN+rVV10": {"reaction_energy_eV": 0.73}, "notes_on_the_results": {"doubts": ["At 250 °C its product mostly falls back."]}}], "notes_on_the_results": {"doubts": ["D3's coefficients for W switch near these structures, by a step of about 0.13 eV for each such atom, so HSE06-D3(BJ)'s values are less sure."]}}, "SiO₂": {"cell": "1.45 nm², 101 atoms before the gas, 1×1 k-points and 540 eV", "whole_molecule": {"held_by": "1 hydrogen bond between its O and the face's H", "shortest_distances_Å": {"its O to the face's H": 2.04}, "bader_charge_of_the_bound_molecule_e": 0.04, "binding_energy_eV": {"r²SCAN+rVV10": -0.86, "rev-vdW-DF2": -0.73, "optB88-vdW": -1.06, "HSE06-D3(BJ)": -0.93, "ωB97M-V": -0.89, "spread": "0.33 eV (38%)"}, "vibrations": "calculated", "desorption": {"log10_prefactor_per_second_at_250_C": 17.6, "log10_rate_constant_per_second": {"r²SCAN+rVV10": [8.8, 10.5], "rev-vdW-DF2": [10.3, 11.7, 12.7], "optB88-vdW": [6.3, 8.5, 9.9], "HSE06-D3(BJ)": [7.9, 9.8, 11.0], "ωB97M-V": [8.4, 10.2, 11.4]}}}, "fastest_reaction_by_r²SCAN+rVV10_at_250_C": {"equation": "O–H* + Ru(tmm)(CO)₃ → O–Ru(CO)₃(tmm·H)*", "doubts": ["Some of these results are doubtful; see the notes after them."], "sort": "addition of the face's O–H to its tmm ligand and its Ru", "lengths_at_its_top_Å": {"O–H, parting": 1.51, "H–C, forming": 1.3, "Ru–O, forming": 3.41}, "bader_charge_of_the_gas's_atoms_at_its_end_e": 0.73, "reaction_energy_eV": {"r²SCAN+rVV10": -1.23, "rev-vdW-DF2": -1.05, "optB88-vdW": -1.39, "HSE06-D3(BJ)": -1.19, "ωB97M-V": -1.33, "spread": "0.34 eV (28%)"}, "vibrations": "calculated", "log10_prefactor_per_second_at_250_C": 12.0, "notes_on_the_results": {"doubts": ["By r²SCAN+rVV10 at 250 °C its product mostly falls back, so its rate rests on the assumed further step, and would be higher if that is quicker.", "Its reaction energy is that of a lower form of the product, to which no way was calculated."]}}, "other_reactions": [{"equation": "Ru(tmm)(CO)₃ → Ru(tmm)(CO)₂* + CO", "doubts": ["Some of these results are doubtful; see the notes after them."], "r²SCAN+rVV10": {"reaction_energy_with_the_by_product_in_the_gas_eV": 0.93}, "notes_on_the_results": {"doubts": ["Its saddle is very loose, or another motion's."]}}]}}, "inhibitor_on_the_clean_surfaces": {"oxidised W": {"cell": "1.46 nm², 105 atoms before the gas, 1×1 k-points and 540 eV", "doubts": ["Some of these results are doubtful; see the notes after them."], "whole_molecule": {"held_by": "2 hydrogen bonds between its O and the face's H, 2 hydrogen bonds between its H and the face's O and 1 hydrogen bond between its P and the face's H", "shortest_distances_Å": {"its O to the face's H": 1.35, "its H to the face's O": 1.68, "its P to the face's H": 2.57}, "its_most_stretched_bond": "O–H, by 3%", "bader_charge_of_the_bound_molecule_e": 0.07, "binding_energy_eV": {"r²SCAN+rVV10": -1.66, "rev-vdW-DF2": -1.57, "optB88-vdW": -1.75, "HSE06-D3(BJ)": -1.62, "ωB97M-V": -1.56, "spread": "0.19 eV (11%)"}, "vibrations": "calculated", "desorption": {"log10_prefactor_per_second_at_250_C": 19.9, "log10_rate_constant_per_second": {"r²SCAN+rVV10": [0.2, 4.0, 6.5], "rev-vdW-DF2": [1.2, 4.8, 7.2], "optB88-vdW": [-0.9, 3.1, 5.8], "HSE06-D3(BJ)": [0.6, 4.3, 6.8], "ωB97M-V": [1.3, 4.9, 7.3], "spread": [2.2, 1.8, 1.5]}}}, "fastest_reaction_by_r²SCAN+rVV10_at_250_C": {"equation": "OH* + BuPO₃H₂ → O₂P(OH)Bu* + H₂O", "doubts": ["Some of these results are doubtful; see the notes after them."], "sort": "condensation of its O–H with the face's O–H group", "lengths_at_its_top_Å": {"O–H, parting": 1.23, "H–O, forming": 1.18, "W–O, forming": 2.08}, "reaction_energy_with_the_by_product_in_the_gas_eV": {"r²SCAN+rVV10": -1.16, "rev-vdW-DF2": -1.09, "optB88-vdW": -1.28, "HSE06-D3(BJ)": -1.42, "ωB97M-V": -1.17, "spread": "0.33 eV (28%)"}, "vibrations": "calculated and estimated", "log10_prefactor_per_second_at_250_C": 12.0, "notes_on_the_results": {"doubts": ["A constrained structure stands in for its transition state, so its rate is rough."]}}, "other_reactions": [{"equation": "BuPO₃H₂ → PC₄H₁₁O₃(H)*, with what it took from the face in brackets", "r²SCAN+rVV10": {"reaction_energy_eV": -1.71}, "notes_on_the_results": {"doubts": ["No barrier was found.", "At 250 °C its product mostly falls back."]}}, {"equation": "BuPO₃H₂ → O₂P(OH)Bu* + H*, by O–H scission", "doubts": ["Some of these results are doubtful; see the notes after them."], "r²SCAN+rVV10": {"reaction_energy_eV": -1.24}, "notes_on_the_results": {"doubts": ["At 250 °C its product mostly falls back.", "Another proposed path, which might be lower, came to nothing in DFT.", "Its product is only a shoulder just past the saddle, and no settled form of it was found."]}}], "notes_on_the_results": {"doubts": ["D3's coefficients for W switch near these structures, by a step of about 0.13 eV for each such atom, so HSE06-D3(BJ)'s values are less sure."]}}, "SiO₂": {"cell": "1.45 nm², 101 atoms before the gas, 1×1 k-points and 540 eV", "whole_molecule": {"held_by": "2 hydrogen bonds between its O and the face's H and 2 hydrogen bonds between its H and the face's O", "shortest_distances_Å": {"its O to the face's H": 1.61, "its H to the face's O": 1.77}, "bader_charge_of_the_bound_molecule_e": 0.02, "binding_energy_eV": {"r²SCAN+rVV10": -1.62, "rev-vdW-DF2": -1.52, "optB88-vdW": -1.73, "HSE06-D3(BJ)": -1.7, "ωB97M-V": -1.57, "spread": "0.21 eV (13%)"}, "vibrations": "calculated", "desorption": {"log10_prefactor_per_second_at_250_C": 20.7, "log10_rate_constant_per_second": {"r²SCAN+rVV10": [2.3, 5.8, 8.2], "rev-vdW-DF2": [3.5, 6.8, 9.0], "optB88-vdW": [1.0, 4.8, 7.3], "HSE06-D3(BJ)": [1.3, 5.0, 7.5], "ωB97M-V": [2.9, 6.3, 8.6], "spread": [2.5, 2.0, 1.7]}}}, "fastest_reaction_by_r²SCAN+rVV10_at_250_C": {"equation": "OH* + BuPO₃H₂ → O₂P(OH)Bu* + H₂O", "sort": "condensation of its O–H with the face's O–H group", "lengths_at_its_top_Å": {"O–H, parting": 1.57, "Si–O, parting": 2.0, "H–O, forming": 1.0, "Si–O, forming": 1.71}, "reaction_energy_with_the_by_product_in_the_gas_eV": {"r²SCAN+rVV10": -0.85, "rev-vdW-DF2": -0.8, "optB88-vdW": -0.96, "HSE06-D3(BJ)": -0.97, "ωB97M-V": -0.88, "spread": "0.17 eV (20%)"}, "the_same_with_the_product_settled_to_a_lower_form_which_the_rates_do_not_use_eV": {"r²SCAN+rVV10": -1.06, "rev-vdW-DF2": -1.01, "optB88-vdW": -1.19, "HSE06-D3(BJ)": -1.18, "ωB97M-V": -1.04, "spread": "0.18 eV (17%)"}, "desorption_barrier_of_the_by_product_eV": {"r²SCAN+rVV10": 0.46, "rev-vdW-DF2": 0.36, "optB88-vdW": 0.41, "HSE06-D3(BJ)": 0.38, "ωB97M-V": 0.41, "spread": "0.10 eV (22%)"}, "vibrations": "calculated", "log10_prefactor_per_second_at_250_C": 12.1}, "other_reactions": [{"equation": "BuPO₃H₂ → O₂P(OH)Bu* + H*, by O–H scission, opening one of the face's Si–O bonds", "doubts": ["Some of these results are doubtful; see the notes after them."], "r²SCAN+rVV10": {"reaction_energy_eV": -1.45}, "notes_on_the_results": {"doubts": ["At 250 °C its product mostly falls back.", "Its top has no imaginary vibration among the atoms that were moved, so it's very flat, or needs more of the face to move.", "Its reaction energy is that of a lower form of the product, to which no way was calculated."]}}]}}, "inhibitor_layers": {"oxidised W": {"form": "a layer of PC₄H₁₀O₃ from BuPO₃H₂, held by O–W bonds, in place of some of the face's OH (BuPO₃H₂ + OH* → PC₄H₁₀O₃* + H₂O)", "doubts": ["Some of these results are doubtful; see the notes after them."], "molecules_in_the_cell": 2, "molecules_per_nm2": 1.4, "height_Å": 3.4, "bonds_to_the_face": {"O–W": {"for_each_molecule": 1.0, "mean_Å": 1.94}}, "hydrogen_bonds": {"the face's O–H to its O": {"for_each_molecule": 1.5, "mean_Å": 1.56}, "its O–H to the face's O": {"for_each_molecule": 1.0, "mean_Å": 1.88}}, "share_of_the_face_hidden_from_above": 0.56, "widest_opening_from_above_Å": 5.3, "widest_opening_with_one_missing_Å": 8.0, "face's_protons_left_in_the_cell": {"O–H": 4}, "energy_of_adding_the_first_eV": {"r²SCAN+rVV10": -1.2, "rev-vdW-DF2": -1.11, "optB88-vdW": -1.31, "HSE06-D3(BJ)": -1.25, "ωB97M-V": -1.2, "spread": "0.20 eV (17%)"}, "loss_by_heat": {"equation": "C₄H₁₀O₃P* + H* → BuPO₃H₂", "doubts": ["Some of these results are doubtful; see the notes after them."], "note": "In r²SCAN+rVV10 its top is crossed far faster than this, and the rate is set by the escape of what leaves.", "reaction_energy_with_the_by_product_adsorbed_eV": {"r²SCAN+rVV10": 0.15, "rev-vdW-DF2": 0.14, "optB88-vdW": 0.14, "HSE06-D3(BJ)": 0.17, "ωB97M-V": 0.18, "spread": "0.04 eV (27%)"}, "reaction_energy_with_the_by_product_in_the_gas_eV": {"r²SCAN+rVV10": 2.6, "rev-vdW-DF2": 2.37, "optB88-vdW": 2.67, "HSE06-D3(BJ)": 2.63, "ωB97M-V": 2.66, "spread": "0.30 eV (12%)"}, "vibrations": "calculated", "notes_on_the_results": {"doubts": ["D3's coefficients for W switch near these structures, by a step of about 0.13 eV for each such atom, so HSE06-D3(BJ)'s values are less sure."]}}, "loss_by_H₂": {"equation": "C₄H₁₀O₃P* + H₂ → BuPO₃H₂ + H*", "doubts": ["Some of these results are doubtful; see the notes after them."], "vibrations": "calculated", "notes_on_the_results": {"doubts": ["Another proposed path, which might be lower, came to nothing in DFT.", "D3's coefficients for W switch near these structures, by a step of about 0.13 eV for each such atom, so HSE06-D3(BJ)'s values are less sure."]}}, "notes_on_the_results": {"doubts": ["The layer that we call full hides 56% of the face, not counting the face's own groups, and has an opening 5.3 Å wide. One more molecule can be added, and only our criterion on its energy stops the layer there.", "D3's coefficients for W switch near these structures, by a step of about 0.13 eV for each such atom, so HSE06-D3(BJ)'s values are less sure."]}}, "SiO₂": {"form": "a layer of PC₄H₁₀O₃ from BuPO₃H₂, held by O–Si bonds, in place of some of the face's OH (BuPO₃H₂ + OH* → PC₄H₁₀O₃* + H₂O)", "molecules_in_the_cell": 5, "molecules_per_nm2": 3.4, "height_Å": 6.0, "bonds_to_the_face": {"O–Si": {"for_each_molecule": 1.0, "mean_Å": 1.62}}, "hydrogen_bonds": {"the face's O–H to its O": {"for_each_molecule": 0.2, "mean_Å": 1.59}, "its O–H to the face's O": {"for_each_molecule": 0.2, "mean_Å": 1.89}}, "share_of_the_face_hidden_from_above": 0.88, "widest_opening_from_above_Å": 2.2, "widest_opening_with_one_missing_Å": 2.9, "face's_protons_left_in_the_cell": {"O–H": 1}, "energy_of_adding_the_first_eV": {"r²SCAN+rVV10": -1.03, "rev-vdW-DF2": -1.0, "optB88-vdW": -1.17, "HSE06-D3(BJ)": -1.16, "ωB97M-V": -1.01, "spread": "0.17 eV (17%)"}, "loss_by_heat": {"equation": "C₄H₁₀O₃P* + H* → BuPO₃H₂", "doubts": ["Some of these results are doubtful; see the notes after them."], "note": "In r²SCAN+rVV10 its top is crossed far faster than this, and the rate is set by the escape of what leaves.", "reaction_energy_with_the_by_product_in_the_gas_eV": {"r²SCAN+rVV10": 3.76, "rev-vdW-DF2": 3.46, "optB88-vdW": 3.73, "HSE06-D3(BJ)": 3.72, "ωB97M-V": 3.72, "spread": "0.30 eV (8%)"}, "vibrations": "calculated", "notes_on_the_results": {"doubts": ["The layer is crowded, in that its weakest molecule gains 0.4 eV less than a lone one in r²SCAN+rVV10. Any one molecule's loss can relieve that, so a fast loss may only thin the layer.", "At the end of the path of C₄H₁₀O₃P* + H* → BuPO₃H₂, what should leave has given a proton away, and is still bonded to the face's Si. So that state isn't the equation's products, and no energy is given for those on the surface."]}}, "loss_by_H₂": {"equation": "C₄H₁₀O₃P* + H₂ → BuPO₃H₂ + H*", "doubts": ["Some of these results are doubtful; see the notes after them."], "vibrations": "calculated", "notes_on_the_results": {"doubts": ["The layer is crowded, in that its weakest molecule gains 0.4 eV less than a lone one in r²SCAN+rVV10. Any one molecule's loss can relieve that, so a fast loss may only thin the layer."]}}}}, "precursor_on_a_full_layer": {"oxidised W": {"note": "These take the layer as given, though r²SCAN+rVV10 doesn't show it to stay at 350 °C.", "cell": "1.46 nm², with 137 atoms in the slab and its layer, 1×1 k-points and a cutoff of 540 eV", "doubts": ["Some of these results are doubtful; see the notes after them."], "not_searched": ["The clean face's reaction Ru(tmm)(CO)₃ → C₇H₅O₃Ru* + H*, by C–H scission wasn't searched here."], "whole_molecule": {"held_by": "no bond or hydrogen bond, going by distances", "shortest_distances_Å": {"its O to the face's W": 3.61}, "height_of_its_Ru_above_the_undisturbed_layer's_highest_heavy_atom_Å": 0.1, "bader_charge_of_the_bound_molecule_e": 0.0, "binding_energy_eV": {"r²SCAN+rVV10": -0.74, "rev-vdW-DF2": -0.63, "optB88-vdW": -0.96, "HSE06-D3(BJ)": -0.83, "spread": "0.33 eV (45%)"}, "vibrations": "estimated", "desorption": {"log10_prefactor_per_second_at_250_C": 17.6, "log10_rate_constant_per_second": {"r²SCAN+rVV10": [11.5, 12.5], "rev-vdW-DF2": [11.4, 12.6, "at once"], "optB88-vdW": [7.4, 9.4, 10.7], "HSE06-D3(BJ)": [9.0, 10.7, 11.7]}}}, "fastest_reaction_by_r²SCAN+rVV10_at_250_C": {"equation": "O–H* + Ru(tmm)(CO)₃ → O–Ru(CO)₃(tmm·H)*", "doubts": ["Some of these results are doubtful; see the notes after them."], "sort": "addition of the face's O–H to its tmm ligand and its Ru", "lengths_at_its_top_Å": {"O–H, parting": 1.39, "H–C, forming": 1.36, "Ru–O, forming": 3.26}, "reaction_energy_eV": {"r²SCAN+rVV10": -1.0, "rev-vdW-DF2": -0.71, "optB88-vdW": -1.15, "HSE06-D3(BJ)": -1.06, "spread": "0.44 eV (44%)"}, "vibrations": "calculated and estimated", "log10_prefactor_per_second_at_250_C": 12.6, "notes_on_the_results": {"doubts": ["By r²SCAN+rVV10 at 250 °C its product mostly falls back, so its rate rests on the assumed further step, and would be higher if that is quicker."]}}, "other_reactions": [{"equation": "Ru(tmm)(CO)₃ → Ru(tmm)(CO)₂* + CO", "doubts": ["Some of these results are doubtful; see the notes after them."], "r²SCAN+rVV10": {"reaction_energy_with_the_by_product_in_the_gas_eV": 0.86}, "notes_on_the_results": {"doubts": ["Its saddle wasn't followed down to the reactants and the products."]}}], "notes_on_the_results": {"doubts": ["D3's coefficients for W switch near these structures, by a step of about 0.13 eV for each such atom, so HSE06-D3(BJ)'s values are less sure."]}}, "SiO₂": {"cell": "1.45 nm², with 181 atoms in the slab and its layer, 1×1 k-points and a cutoff of 540 eV", "whole_molecule": {"held_by": "no bond or hydrogen bond, going by distances", "shortest_distances_Å": {"its H to an inhibitor's O": 2.42}, "height_of_its_Ru_above_the_undisturbed_layer's_highest_heavy_atom_Å": -0.8, "bader_charge_of_the_bound_molecule_e": -0.01, "binding_energy_eV": {"r²SCAN+rVV10": -0.77, "rev-vdW-DF2": -0.65, "optB88-vdW": -0.97, "HSE06-D3(BJ)": -0.75, "ωB97M-V": -0.83, "spread": "0.32 eV (42%)"}, "vibrations": "estimated", "desorption": {"log10_prefactor_per_second_at_250_C": 17.6, "log10_rate_constant_per_second": {"r²SCAN+rVV10": [11.0, 12.3, "at once"], "rev-vdW-DF2": [12.4, "at once", "at once"], "optB88-vdW": [8.6, 10.3, 11.5], "HSE06-D3(BJ)": [11.2, 12.5, "at once"], "ωB97M-V": [10.3, 11.7, 12.6], "spread": [3.8, null, null]}}}, "fastest_reaction_by_r²SCAN+rVV10_at_250_C": {"equation": "[C₄H₁₀O₃P]* + Ru(tmm)(CO)₃ → [C₄H₁₀O₃P]Ru(tmm)(CO)₂* + CO, where the inhibitor's group is in square brackets", "doubts": ["Some of these results are doubtful; see the notes after them."], "sort": "an attack at a lone pair of the inhibitor's O", "lengths_at_its_top_Å": {"Ru–C, parting": 2.68, "Ru–O, forming": 2.78}, "reaction_energy_with_the_by_product_in_the_gas_eV": {"r²SCAN+rVV10": 0.86, "rev-vdW-DF2": 1.02, "optB88-vdW": 0.65, "HSE06-D3(BJ)": 0.88, "ωB97M-V": 0.49, "spread": "0.53 eV (62%)"}, "desorption_barrier_of_the_by_product_eV": {"r²SCAN+rVV10": 0.28, "rev-vdW-DF2": 0.23, "optB88-vdW": 0.37, "HSE06-D3(BJ)": 0.29, "ωB97M-V": 0.31, "spread": "0.14 eV (50%)"}, "vibrations": "estimated", "log10_prefactor_per_second_at_250_C": 12.7, "notes_on_the_results": {"doubts": ["Its saddle wasn't followed down to the reactants and the products."]}}}}, "precursor_on_a_layer_with_one_molecule_missing": {"oxidised W": {"note": "These take the layer as given, though r²SCAN+rVV10 doesn't show it to stay at 350 °C.", "cell": "1.46 nm², with 121 atoms in the slab and its layer, 1×1 k-points and a cutoff of 540 eV", "doubts": ["Some of these results are doubtful; see the notes after them."], "not_searched": ["The clean face's reaction Ru(tmm)(CO)₃ → C₇H₅O₃Ru* + H*, by C–H scission wasn't searched here."], "whole_molecule": {"held_by": "no bond or hydrogen bond, going by distances", "shortest_distances_Å": {"its H to the face's W": 3.02}, "height_of_its_Ru_above_the_undisturbed_layer's_highest_heavy_atom_Å": -0.3, "bader_charge_of_the_bound_molecule_e": 0.01, "binding_energy_eV": {"r²SCAN+rVV10": -0.75, "optB88-vdW": -0.91, "HSE06-D3(BJ)": -0.86}, "vibrations": "estimated", "desorption": {"log10_prefactor_per_second_at_250_C": 17.6, "log10_rate_constant_per_second": {"r²SCAN+rVV10": [9.9, 11.4, 12.4], "rev-vdW-DF2": [11.4, 12.6, "at once"], "optB88-vdW": [8.0, 9.9, 11.1], "HSE06-D3(BJ)": [8.6, 10.4, 11.5], "spread": [3.4, 2.7, null]}}}, "other_reactions": [{"equation": "Ru(tmm)(CO)₃ → Ru(tmm)(CO)₂* + CO", "doubts": ["Some of these results are doubtful; see the notes after them."], "r²SCAN+rVV10": {"reaction_energy_with_the_by_product_in_the_gas_eV": 0.88}, "notes_on_the_results": {"doubts": ["Its saddle wasn't followed down to the reactants and the products."]}}, {"equation": "[C₄H₁₀O₃P]* + Ru(tmm)(CO)₃ → [C₄H₁₀O₃P]Ru(tmm)(CO)₂* + CO, where the inhibitor's group is in square brackets", "doubts": ["Some of these results are doubtful; see the notes after them."], "r²SCAN+rVV10": {"reaction_energy_with_the_by_product_in_the_gas_eV": 1.36}, "notes_on_the_results": {"doubts": ["Its saddle wasn't followed down to the reactants and the products."]}}], "notes_on_the_results": {"doubts": ["D3's coefficients for W switch near these structures, by a step of about 0.13 eV for each such atom, so HSE06-D3(BJ)'s values are less sure."]}}, "SiO₂": {"cell": "1.45 nm², with 165 atoms in the slab and its layer, 1×1 k-points and a cutoff of 540 eV", "not_searched": ["The products of loss of its CO to the gas didn't keep their bonds as DFT relaxed them."], "whole_molecule": {"held_by": "no bond or hydrogen bond, going by distances", "shortest_distances_Å": {"its O to an inhibitor's H": 2.55}, "height_of_its_Ru_above_the_undisturbed_layer's_highest_heavy_atom_Å": -2.1, "bader_charge_of_the_bound_molecule_e": 0.0, "binding_energy_eV": {"r²SCAN+rVV10": -0.7, "rev-vdW-DF2": -0.6, "optB88-vdW": -0.95, "HSE06-D3(BJ)": -0.71, "ωB97M-V": -0.81, "spread": "0.35 eV (50%)"}, "vibrations": "estimated", "desorption": {"log10_prefactor_per_second_at_250_C": 17.6, "log10_rate_constant_per_second": {"r²SCAN+rVV10": [10.5, 11.9, 12.8], "rev-vdW-DF2": [11.7, 12.9, "at once"], "optB88-vdW": [7.6, 9.5, 10.8], "HSE06-D3(BJ)": [10.4, 11.8, 12.7], "ωB97M-V": [9.2, 10.8, 11.9], "spread": [4.1, 3.4, null]}}}, "fastest_reaction_by_r²SCAN+rVV10_at_250_C": {"equation": "[C₄H₁₀O₃P]* + Ru(tmm)(CO)₃ → [C₄H₁₀O₃P]Ru(tmm)(CO)₂* + CO, where the inhibitor's group is in square brackets", "doubts": ["Some of these results are doubtful; see the notes after them."], "sort": "an attack at a lone pair of the inhibitor's O", "lengths_at_its_top_Å": {"Ru–C, parting": 2.69, "Ru–O, forming": 2.71}, "reaction_energy_with_the_by_product_in_the_gas_eV": {"r²SCAN+rVV10": 0.84, "rev-vdW-DF2": 0.89, "optB88-vdW": 0.55, "HSE06-D3(BJ)": 0.76, "ωB97M-V": 0.49, "spread": "0.40 eV (48%)"}, "desorption_barrier_of_the_by_product_eV": {"r²SCAN+rVV10": 0.23, "rev-vdW-DF2": 0.21, "optB88-vdW": 0.29, "HSE06-D3(BJ)": 0.24, "ωB97M-V": 0.25, "spread": "0.08 eV (35%)"}, "vibrations": "estimated", "log10_prefactor_per_second_at_250_C": 13.1, "notes_on_the_results": {"doubts": ["Its saddle wasn't followed down to the reactants and the products."]}}, "other_reactions": [{"equation": "O–H* + Ru(tmm)(CO)₃ → O–Ru(CO)₃(tmm·H)*", "r²SCAN+rVV10": {"reaction_energy_eV": 0.03}, "notes_on_the_results": {"doubts": ["At 250 °C its product mostly falls back."]}}]}}, "comparison": {"about": "These are calculated steps on ideal slabs, and no forecast of whether or where a film grows, even where the methods agree. A rule that we built on such steps called 22 of 50 published cases of selective deposition rightly (44%), where always saying “no selectivity” gets 25. What follows comes from the same states as the rates above. The precursor's uptake is how often an empty site gains it for at least a second. Where the bound molecule stays that long, every collision is assumed to count, less any that a calculated saddle before that state turns back. Otherwise it's the collisions times the chance of its likeliest reaction that leaves its central atom there. It has a range where a product can fall back or carry that atom off, or where the whole molecule, if it ignored its neighbours, would fill most sites but leaves within a second, as the further step that uses that state up takes a second or no time. Where r²SCAN+rVV10 has a by-product leave within that second, its calculated exit is the further step, and gives no range. By our own criterion the inhibitor stays where a lone molecule takes the layer's form within 100 s at 100 Pa, and then can't return to the gas within a second. A form that loses an H to a metal, or an acidic one to a bare metallic nitride's N or a metal's adsorbed O (whose hop to the metal is assumed), stays instead unless it's over 0.2 eV uphill in free energy, with that H adsorbed or gone as H₂ at 0.1 Pa, and always where we lack the H's energy. The layer is then taken to be complete, unless heat removes one of its molecules, or takes one over the top of a scission on a metal (other than a β hydrogen's), within a second, which may only thin it, and the precursor then has no rate. Nor has it where a form that wouldn't last crosses such a top, or loses one of two fragments other than H, sooner than it returns to the gas. Otherwise, where no form stays the surface is taken to be clean, though a few molecules may still break there, and where only another form does, whose layer wasn't calculated, the precursor has no rate. A layer is full by our own cut-off on what a further molecule gains, and a missing molecule's site is as it was before the inhibitor came. Further bonds, cross-links and reactions of a molecule's leftover ligands are left out, and only a few sorts of loss were searched. A form that has given off a by-product is assumed not to return, though on a hydroxylated oxide it might, by taking a neighbouring OH's proton.", "the_inhibitor's_fate": {"oxidised W": {"r²SCAN+rVV10": ["stays", "stays", "thins or decomposes"], "rev-vdW-DF2": ["stays", "stays", "thins or decomposes"], "optB88-vdW": ["stays", "stays", "thins or decomposes"], "HSE06-D3(BJ)": ["stays", "stays", "thins or decomposes"], "ωB97M-V": ["stays", "stays", "thins or decomposes"]}, "SiO₂": {"r²SCAN+rVV10": ["stays", "stays", "stays"], "rev-vdW-DF2": ["stays", "stays", "stays"], "optB88-vdW": ["stays", "stays", "stays"], "HSE06-D3(BJ)": ["stays", "stays", "stays"], "ωB97M-V": ["stays", "stays", "stays"]}}, "log10_of_the_precursor's_uptake_on_oxidised W_over_that_on_SiO₂": {"without the inhibitor": {"r²SCAN+rVV10": [0.4, 1.2, "-0.9 to 3.2"], "rev-vdW-DF2": [-0.3, "-0.7 to 1.1", "-2.4 to 3.6"], "optB88-vdW": [-1.6, "-1.3 to 0.4", "-2.7 to 2.7"], "HSE06-D3(BJ)": [0.3, "0.0 to 1.5", "-1.9 to 3.9"], "ωB97M-V": [0.4, "-0.3 to 1.8"]}}, "at_250_C": {"the inhibitor": "By r²SCAN+rVV10, on oxidised W the inhibitor stays, and on SiO₂ it stays. On oxidised W the inhibitor's own barrier is rough, as its top is no saddle. On oxidised W one more molecule would still lower the free energy, by about 0.4 eV, so a real layer may be denser, and may block better. On oxidised W the layer that we call full hides only 56% of the face, not counting any groups of the face's own.", "without the inhibitor": "By r²SCAN+rVV10, on oxidised W the precursor is taken up by reacting (O–H* + Ru(tmm)(CO)₃ → O–Ru(CO)₃(tmm·H)*), at about 10^-3 s⁻¹. On SiO₂ the precursor is taken up by reacting (O–H* + Ru(tmm)(CO)₃ → O–Ru(CO)₃(tmm·H)*), at about 10^-4 s⁻¹. Its calculated uptake is at least tenfold faster on oxidised W by r²SCAN+rVV10, but left undecided between the two by rev-vdW-DF2, optB88-vdW and HSE06-D3(BJ), but within tenfold on the two by ωB97M-V."}}, "run_times": {"about": "Measured hours of all the calculations that this pair draws on, most of which other records share. A card is a GPU.", "programs": ["dft", "dft", "PET-MAD-S 1.6.0", "dft-python", "simple-dftd3 1.7"], "r²SCAN+rVV10": {"core_hours": 1548.99}, "rev-vdW-DF2": {"core_hours": 43.15}, "optB88-vdW": {"core_hours": 46.72}, "HSE06-D3(BJ)": {"core_hours": 147.92, "card_hours": 0.37}, "ωB97M-V": {"core_hours": 334.12, "card_hours": 0.79}, "searches, and other runs": {"core_hours": 1135.67, "card_hours": 0.47}}}